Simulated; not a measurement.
{"material": "amorphous La₈₂Hf₁₈ oxide", "nominal_atomic_percent": {"Hf": 6.95, "La": 31.66, "O": 61.39}, "how_its_cells_were_made": "The learned potential PET-MAD-S 1.6 cooled 6 melts of about 101 atoms (starting temperature 3500 to 4000 K) at 81 to 260 K/ps, with its pressure corrected to DFT's, to 45% of their starting temperature, and then to 300 K in a few ps. VASP, in r²SCAN+rVV10 without spin, then relaxed each glass's atoms and volume at 0 K. Springs kept the hot anions from pairing. So fast a quench leaves more disorder than a real glass has, and the composition may really crystallise or unmix.", "cell": "Number 3 of 6. One cell's values scatter about the glass's.", "atoms_in_the_cell": {"Hf": 7, "La": 32, "O": 62}, "structure": {"method": "A learned potential's quench, last relaxed in r²SCAN+rVV10 by our DFT code.", "cubic_cell_side_angstrom": 11.721, "positions_angstrom": {"Hf": [[6.27, 9.77, 11.39], [4.96, 1.22, 0.03], [7.82, 8.01, 9.18], [10.15, 2.05, 9.11], [5.73, 11.69, 5.67], [11.28, 3.07, 0.22], [6.49, 5.53, 6.46]], "La": [[2.26, 11.23, 4.83], [6.99, 11.61, 2.68], [3.73, 5.98, 4.05], [10.94, 1.43, 3.49], [9.72, 10.23, 5.86], [6.88, 3.86, 2.52], [8.53, 2.82, 5.8], [9.18, 0.27, 11.6], [5.27, 6.46, 0.62], [2.38, 4.65, 1.0], [0.8, 7.89, 3.2], [9.72, 6.58, 6.46], [5.35, 8.67, 6.63], [3.5, 2.25, 3.06], [4.19, 2.76, 6.71], [3.38, 10.7, 8.79], [11.0, 9.64, 9.49], [3.89, 6.04, 8.6], [1.36, 8.11, 6.56], [0.37, 0.9, 7.08], [3.95, 9.51, 2.37], [8.82, 6.64, 0.38], [0.97, 4.3, 6.03], [7.36, 8.05, 3.46], [10.32, 5.06, 2.98], [1.42, 11.59, 0.41], [10.24, 9.84, 2.22], [7.08, 3.88, 9.69], [7.3, 11.65, 8.65], [2.51, 2.56, 9.83], [2.13, 8.09, 11.31], [11.24, 5.55, 9.57]], "O": [[8.64, 9.89, 3.94], [0.06, 7.52, 10.38], [4.59, 6.45, 6.17], [10.83, 10.46, 11.68], [4.17, 1.09, 4.93], [6.8, 0.26, 11.09], [1.55, 10.07, 10.18], [0.94, 4.16, 10.91], [0.39, 3.7, 2.08], [9.16, 0.25, 2.1], [4.48, 8.68, 0.12], [3.44, 0.39, 10.68], [3.1, 3.84, 4.85], [6.87, 7.73, 11.01], [5.69, 1.05, 7.37], [7.41, 7.16, 5.61], [8.29, 9.79, 10.16], [8.97, 6.44, 9.66], [0.2, 6.26, 7.47], [7.58, 9.52, 1.29], [2.6, 4.18, 7.97], [11.37, 1.29, 1.15], [2.43, 6.78, 1.89], [8.02, 5.93, 2.54], [10.45, 4.6, 5.25], [6.38, 4.19, 5.0], [11.21, 3.16, 7.87], [11.54, 10.86, 3.88], [5.67, 9.95, 9.35], [8.21, 4.83, 7.18], [9.02, 3.13, 3.31], [8.27, 2.24, 8.41], [10.28, 4.86, 0.42], [4.04, 10.54, 6.47], [10.01, 0.1, 8.82], [5.52, 4.42, 7.94], [5.64, 10.18, 4.12], [10.04, 0.97, 5.79], [5.22, 2.62, 10.35], [10.33, 7.46, 2.17], [9.32, 8.58, 7.85], [3.45, 5.9, 10.92], [5.21, 7.49, 2.8], [9.48, 2.67, 10.88], [1.44, 6.24, 4.77], [0.21, 1.71, 10.29], [2.56, 1.19, 7.91], [2.67, 0.04, 2.66], [3.08, 2.33, 0.63], [6.34, 7.11, 8.18], [0.49, 10.28, 7.14], [4.49, 4.59, 2.23], [1.07, 1.73, 5.07], [5.68, 1.88, 1.86], [7.09, 10.41, 6.67], [10.95, 8.18, 5.27], [7.08, 1.09, 4.73], [2.53, 8.89, 4.46], [1.58, 9.41, 1.43], [3.16, 8.21, 8.17], [5.19, 11.02, 1.03], [7.0, 4.9, 0.12]]}}, "density": {"method": "The volume that VASP's r²SCAN+rVV10 gave after the learned potential's quench.", "known_error": "It was 4% from the measured density (root mean square) in 45 oxide glasses and dense films.", "g_per_cm3": 6.89}, "thermal_conductivity": {"method": "Calculated by the harmonic theory of Allen and Feldman, in r²SCAN+rVV10 without spin, by our plane-wave PAW DFT code. That relaxed the cell's atoms again at its volume, to 0.003 eV/Å, and found its force constants by perturbation theory, at 500 eV and Γ. They were interpolated to 4×4×4 wavevectors, with the long-ranged forces of the Born charges. A mode's diffusivity sums its couplings to the others by the heat flux, and we gave that sum's delta function a Gaussian's standard deviation of 0.81 meV, which is four spacings of the lower half of the modes. The modes have Bose–Einstein statistics, and the structure is frozen at every temperature. Anharmonicity, the long free paths of sound waves, any electrons' heat and a film's interfaces are left out.", "known_error": "It usually reads low, and it failed its check on films. For about 55 bulk oxide glasses at room temperature, it gave a median 0.8 of the measured value, and 0.65 to 1.1 for eight in ten. About a quarter of those were measured as diffusivities, which we multiplied by our own heat capacities. For 19 oxide and nitride films the median was 0.8 too, but that range was 0.5 to 1.6, and it predicted the changes between one laboratory's films no better than assuming none. In–Zn and In–Ga–Zn oxides read 0.45 to 0.75, and no oxide of Hf or Zr could be checked. Other temperatures are nearly unchecked, and the cold values can be much lower still, as Si₃N₄'s was at 100 K.", "cautions": ["Some of these results are doubtful; see the notes after them."], "at_300_k_w_per_m_k": 0.767, "along_x_y_and_z_at_300_k_w_per_m_k": [0.714, 0.808, 0.779], "by_temperature_w_per_m_k": {"100 K": 0.455, "150 K": 0.59, "200 K": 0.676, "250 K": 0.731, "300 K": 0.767, "400 K": 0.809, "500 K": 0.83, "600 K": 0.843}, "notes_on_the_results": {"cautions": ["In this cell, some interpolated modes away from Γ are imaginary, and are left out."]}}, "dielectric_response": {"method": "Perturbation theory in r²SCAN+rVV10 by our DFT code, on a shifted 2×2×2 mesh, with the ions' part from the harmonic modes at Γ. One soft mode can dominate that part in a cell.", "known_error": "These weren't themselves checked against measurements. In 356 oxide cells both constants were a median 2% above those of a method in VASP, whose static constant erred by about 25% against measured oxides. That one was 1.6 to 1.8 times too high for five of nine films with much La or Zr, and only 0.4 to 0.6 of the four highest measured constants, those of Nb₂O₅, SrTa₂O₆, LaLuO₃ and a bismuth borate.", "electronic_dielectric_constant": 4.39, "static_dielectric_constant": 28.2, "mean_born_charges_e": {"Hf": 4.65, "La": 4.12, "O": -2.65}}, "notes_on_the_results": {"remarks": ["2 of the 6 melts showed Bragg peaks at first, and ended amorphous only when cooled again, faster."]}, "run_times": ["r²SCAN+rVV10 relaxation, perturbation theory with a field and Allen–Feldman sums in our DFT code (101 atoms): 864 s on 16 vCPUs (AMD EPYC)."]}